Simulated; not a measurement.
{"formula": "AgCrO2F2", "space_group": "P2_1/m", "property": "lattice thermal conductivity", "of": {"temperature_K": 300}, "method": {"name": "the phonons' Boltzmann equation with three-phonon, four-phonon and isotope scattering but none by spins, and wave-like tunnelling between branches, on forces from r²SCAN+U", "program": "The DFT code, phono3py 4.13 and FourPhonon 1.3, with our own scripts for the force constants", "known_error": "In our test of r²SCAN near 300 K on 7 crystals with such strongly damped phonons, it was typically a factor of 1.4 from the measured value, and mostly too low. None of those was a metal or a magnet, or held hydrogen."}, "notes": ["The crystal is taken as perfectly ordered, and any mixing of its elements on one kind of site, as in a solid solution, would usually lower the conductivity, and greatly if their masses differ widely.", "The conductivity is a mean over directions, for the perfect lattice as it is at 0 K, whether or not that survives to this temperature.", "The force constants were fitted to the forces in 58 randomly displaced supercells, with Born charges found by perturbation theory with PBEsol+U, on the crystal as relaxed in that, with a U of 2.8 eV on Cr.", "The strongest bonds set the cubic forces' share, which says little of a loosely held atom.", "The carriers' medians are weighted by the heat that each mode carries, and that of the free path needn't be the product of the other two. These medians follow whichever modes still carry the heat, so more scattering can raise them.", "The carriers' speed along a direction is only its part that way, and the figures that name no direction are of the mean.", "Branches are counted from the lowest at each wavevector.", "The phonons' mesh has 735 wavevectors, and a listed mode's share of the heat is that of all its equivalent wavevectors together. The modes nearest Γ also stand for the longer waves that the mesh misses, so their shares, and those of the lowest frequencies, depend on the mesh. The four-phonon rates are sampled at random, so the lifetime and share of a mode that is scattered mostly that way can be far off.", "Tunnelling between branches is in the conductivity, and is left out of the shares of the heat and of the medians.", "The heat capacity and the diffusivity too are the vibrations' alone.", "Wavevectors q are in the reciprocal axes of the conventional cell.", "The remaining notes are on the crystal's structure and ground state.", "r²SCAN+U can choose the wrong magnetic order, or give one to a crystal that really has none."], "caution": "Some of these results are doubtful; see the notes after them.", "values": {"conductivity_W_per_m_K": 2.1, "conductivity_by_axis_W_per_m_K": {"a": 1.5, "b": 2.8, "c": 2.0}, "principal_conductivities_W_per_m_K": [1.4, 2.0, 2.8], "isotopically_pure_conductivity_W_per_m_K": 2.1, "conductivity_in_100_nm_grains_W_per_m_K": 1.9, "conductivity_by_axis_within_one_100_nm_grain_W_per_m_K": {"a": 1.4, "b": 2.7, "c": 1.8}, "frequency_below_which_heat_is_carried_in_100_nm_grains_cm-1": {"50%": 69, "90%": 470}, "percent_of_heat_by_the_lowest_three_branches_in_100_nm_grains": 50, "lattice_thermal_diffusivity_mm2_per_s": 0.76, "isochoric_heat_capacity_MJ_per_m3_K": 2.71, "heat_carriers": {"median_free_path_nm": 3.0, "median_speed_km_per_s": 2.2, "median_lifetime_ps": 1.7, "percent_of_heat_capacity_that_carries_half_the_heat": 4.0}, "heat_carriers_along_the_best_direction": {"median_speed_km_per_s": 2.0, "median_lifetime_ps": 0.82, "percent_of_heat_capacity_that_carries_half_the_heat": 2.5}, "heat_carriers_along_the_worst_direction": {"median_speed_km_per_s": 1.4, "median_lifetime_ps": 3.5, "percent_of_heat_capacity_that_carries_half_the_heat": 0.64}, "frequency_below_which_heat_is_carried_cm-1": {"50%": 61, "90%": 435}, "percent_of_heat_by_frequency_cm-1": {"0 to 100": 66, "100 to 200": 12, "200 to 300": 4, "300 to 400": 7, "400 to 500": 3, "500 to 600": 4, "over 600": 4}, "percent_of_heat_by_branch": {"1": 18, "2": 20, "3": 16, "4": 4, "5": 6, "6": 3, "7 to 36": 33}, "modes_that_carry_the_most_heat": [{"branch": 3, "at": "q = (0, 1/15, 0)", "equivalent_wavevectors": 2, "frequency_cm-1": 34, "speed_km_per_s": 5.0, "lifetime_ps": 10, "percent_of_heat": 1.9}, {"branch": 3, "at": "q = (1/7, 0, 0)", "equivalent_wavevectors": 2, "frequency_cm-1": 33, "speed_km_per_s": 3.9, "lifetime_ps": 12, "percent_of_heat": 1.7}, {"branch": 3, "at": "q = (1/7, 0, −1/7)", "equivalent_wavevectors": 2, "frequency_cm-1": 35, "speed_km_per_s": 4.2, "lifetime_ps": 8.6, "percent_of_heat": 1.4}, {"branch": 3, "at": "q = (0, 0, 1/7)", "equivalent_wavevectors": 2, "frequency_cm-1": 34, "speed_km_per_s": 4.5, "lifetime_ps": 6.8, "percent_of_heat": 1.2}, {"branch": 1, "at": "q = (0, 0, 1/7)", "equivalent_wavevectors": 2, "frequency_cm-1": 13, "speed_km_per_s": 2.1, "lifetime_ps": 29, "percent_of_heat": 1.2}, {"branch": 3, "at": "q = (1/7, 1/15, 0)", "equivalent_wavevectors": 4, "frequency_cm-1": 48, "speed_km_per_s": 4.3, "lifetime_ps": 4.3, "percent_of_heat": 1.1}, {"branch": 2, "at": "q = (0, 0, 1/7)", "equivalent_wavevectors": 2, "frequency_cm-1": 14, "speed_km_per_s": 1.7, "lifetime_ps": 42, "percent_of_heat": 1.1}, {"branch": 3, "at": "q = (1/7, 1/15, −1/7)", "equivalent_wavevectors": 4, "frequency_cm-1": 47, "speed_km_per_s": 4.2, "lifetime_ps": 4.2, "percent_of_heat": 1.1}], "heat_capacity_weighted_anharmonic_linewidth_percent_of_frequency": 7.0, "cubic_forces_at_classical_thermal_displacements_percent_of_harmonic": 20, "four_phonon_percent_of_heat_carrying_phonons_scattering": 16, "tunnelling_percent_of_conductivity": 23}, "structure": {"cell": {"a": 6.669, "b": 3.581, "c": 6.906, "beta": 115.11}, "sites": [["Ag", "2e", 0.1673, 0.25, 0.2524], ["Cr", "2e", 0.3581, 0.25, 0.8021], ["O", "2e", 0.1726, 0.25, 0.5607], ["O", "2e", 0.5861, 0.25, 0.1242], ["F", "2e", 0.1251, 0.25, 0.9021], ["F", "2e", 0.5939, 0.25, 0.7197]], "relaxed_in": "r²SCAN+U (U = 1 eV on Cr)", "starting_structure": "a calculated one from the Open Quantum Materials Database"}, "ground_state": {"method": "r²SCAN+U", "program": "dft", "energy_above_hull_meV_per_atom": 95, "magnetic_order": "antiferromagnetic"}, "notes_on_the_results": {"notes": ["The direction of the lowest principal value lies along the normal to b and c.", "The forces are those of the antiferromagnetic state that was calculated, at 0 K. Its spins or orbitals then have less symmetry than the crystal, so the fit averages the force constants over their domains, and misses the harmonic forces by 0.9%. Heat that the spins carry is left out, and so is their scattering of phonons. That scattering would lower the lattice's part, above all where the spins are disordered. In our test at 300 K, MnF₂, MnO and MnTe, and NiO and Fe₂O₃ with a U, came out at 0.7 to 1.4 times their measured conductivities, but Cr₂O₃ at 3.4 times.", "The conductivity would be 16% higher without four-phonon scattering, and unchanged in the relaxation-time approximation.", "Our own correction for the longest sound waves, which phono3py's mesh samples poorly, gives 7% of the conductivity.", "The grains' walls are taken to scatter every phonon. The conductivity in grains includes 0.47 W/(m K) of tunnelling, which was calculated again with the walls' scattering added to the modes' widths. The values by axis within one grain include tunnelling.", "Tunnelling isn't calculated again for the mean values without four-phonon scattering and with one isotope of each element, but is held at 0.47 W/(m K).", "By the fitted force constants, the lowest optical mode at Γ is 66 cm⁻¹, moving the atoms mostly along b, with 86% of its kinetic energy on Ag; and the lowest mode of the waves that double the cell, at q = (0, 0, 1/2), is 29 cm⁻¹, moving the atoms mostly along b, with 58% of its kinetic energy on Ag, 20% on Cr and 17% on F. Under 40 cm⁻¹ the fit can be off by tens of cm⁻¹, and can hide a weak instability. A mode can be low because its atoms are heavy, so these shares needn't show which atom is held most loosely.", "At 300 K its phonons are strongly damped. Heat then also shifts their frequencies, which is left out, and can change the value by a third or more.", "A separate calculation of its harmonic spectrum, by frozen waves, found no imaginary mode at its own wavevectors.", "The remaining notes are on the crystal's structure and ground state.", "In its magnetic order, a distortion shifts atoms by up to 0.01 Å, which is averaged out in the structure that is given.", "In our tests on oxides of tetravalent or pentavalent Cr, so narrow a gap in r²SCAN with a U was typically a quarter of HSE06's. So it may be several times too narrow, though the only one that we could set against measurement was too wide."]}, "run_times": {"this_property": ["Drawing of randomly displaced supercells: 2 s on 4 vCPUs (AMD EPYC).", "r²SCAN+U single point, 62 runs (spin-polarised): from 20 s (72 atoms, 2×2×2 k-mesh) to 2.9 min (120 atoms, 6 k-points) on 16 vCPUs, summing to 95 min.", "PBEsol+U single point, 3 runs (24 atoms, spin-polarised): from 7 s (36 k-points) to 37 s (192 k-points) on 16 vCPUs (Intel Xeon), summing to 53 s.", "PBEsol+U single point, 2 runs (24 atoms, 3×3×3 k-mesh, spin-polarised, light settings): 14 to 46 s each on 4 vCPUs (Intel Xeon).", "PBEsol+U search for the lowest filling of the orbitals, 2 runs (24 atoms, 8 k-points, spin-polarised, light settings): 11 to 38 s each on 4 vCPUs (Intel Xeon).", "PBEsol+U relaxation, 2 runs (24 atoms, spin-polarised): 32 s (150 k-points, 2 steps) and 47 s (64 k-points, 10 steps) on 16 vCPUs (Intel Xeon).", "PBEsol+U single point with band energies, 2 runs (24 atoms, 150 k-points, spin-polarised): 22 s (bands at 55 k-points) and 95 s (bands at 279 k-points) on 16 vCPUs (Intel Xeon).", "PBEsol+U DFPT permittivity and Born charges with their ground state (24 atoms, 150 k-points, further k-points of its own for the field's response, spin-polarised): 5.0 min on 16 vCPUs (Intel Xeon).", "phono3py and FourPhonon, phonon Boltzmann transport with three-phonon scattering and randomly sampled four-phonon processes, after a fit of force constants to given forces (12 atoms, 735 three-phonon q-points): 3.8 min on 16 vCPUs (AMD EPYC).", "Together these used 29 vCPU-hours."]}}